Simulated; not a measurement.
{"material": "TiN(001) on Si₂N₂O(110) (sinoite structure)", "family": "metal films on covalent crystals", "design": {"metal": "TiN(001)", "substrate": "Si2N2O(110)"}, "interface": "TiN(001) on Si₂N₂O(110) (sinoite structure)", "metal_structure": "rock salt", "model": "A clean film on a clean face, at 0 K. It is strained to a common cell with at least six of its atoms to a layer, and never to a smaller one or a multiple of that, even where the two lattices match, so it usually meets the face at many different sites. The work of adhesion is the work to part them, or twice the metal's surface energy if that is less. The contact angle follows from it by the Young–Dupré equation.", "method": "r²SCAN+rVV10 with PAW at 450 eV, in the DFT code. The learned potential PET-MAD searched for the face's reconstruction and the film's placing, and DFT relaxed the lowest that it found, with the ceramic's lower half held and the film's outer layers rigid. There is no dipole correction. Each material's crystal and surface energy, and an insulator's band edges, were calculated once beforehand, and aren't among this design's timed runs.", "check_against_measurements": {"summary": "This method failed its check. The work of adhesion was compared with published wetting, mostly read at second hand. Nearly all is of liquid drops, whose works were divided by 0.78, the median ratio of the liquids' measured tensions to the calculated surface energies. On 27 pairs, changes were 0.65 J/m² off, where 0.45 was allowed and predicting none gives 0.61, and the values were 0.7 J/m² too high on average, perhaps because the measured faces were oxidised. Changes of metal on one crystal were 0.44 off, against 0.70, and changes of crystal 0.92, against 0.36. The angle was not scored, and the height and the barrier are unchecked. Only six of the listed crystals were compared, and no film of Sb, Bi or a compound.", "properties": {}}, "warnings": ["The film is perfectly ordered, and none of its elements is let gather at a face. Its contact angle is only formal."], "caution": "Some of these results are doubtful; see the notes after them.", "work_of_adhesion_J_per_m2": 1.51, "work_to_part_J_per_m2": 1.51, "work_to_part_before_sides_relax_J_per_m2": 3.26, "work_to_part_by_PET_MAD_J_per_m2": 0.96, "given_back_as_sides_relax_J_per_m2": {"film": 0.93, "ceramic": 0.81}, "contact_angle_degrees": 99, "metal_surface_energy_J_per_m2": 1.78, "ceramic_surface_energy_mean_of_both_faces_J_per_m2": 2.17, "first_layer_above_highest_ceramic_atom_angstrom": 2.18, "first_layer_to_nearest_ceramic_atom": {"N–N": {"least_angstrom": 2.58, "mean_angstrom": 3.0, "film_atoms": 14, "film_atoms_near_the_least": 6, "near_means_within_angstrom": 0.35}, "N–Si": {"least_angstrom": 1.79, "mean_angstrom": 3.03, "film_atoms": 14, "film_atoms_near_the_least": 2, "near_means_within_angstrom": 0.35}, "N–O": {"least_angstrom": 2.65, "mean_angstrom": 3.35, "film_atoms": 14, "film_atoms_near_the_least": 3, "near_means_within_angstrom": 0.35}, "Ti–N": {"least_angstrom": 1.91, "mean_angstrom": 3.03, "film_atoms": 14, "film_atoms_near_the_least": 4, "near_means_within_angstrom": 0.35}, "Ti–Si": {"least_angstrom": 2.49, "mean_angstrom": 3.02, "film_atoms": 14, "film_atoms_near_the_least": 5, "near_means_within_angstrom": 0.35}, "Ti–O": {"least_angstrom": 2.85, "mean_angstrom": 3.42, "film_atoms": 14, "film_atoms_near_the_least": 5, "near_means_within_angstrom": 0.35}}, "in_the_top_angstrom_of_a_cell_of_the_bare_face": "1 N, 1 Si and 1 O", "area_angstrom2": 126.3, "film_principal_strains": [0.0674, -0.0534], "angle_as_laid_between_film_shortest_in_plane_bond_and_face_shortest_repeat_degrees": 30.4, "k_mesh": [4, 2, 1], "electron_barrier_with_HSE06_edges_eV": 3.96, "ceramic_HSE06_gap_on_its_mesh_eV": 6.68, "barrier_range_over_the_middle_atoms_eV": 0.59, "barrier_definition": "The bulk's HSE06 conduction edge, lined up on the electrostatic potential at the slab's middle atoms, less the slab's r²SCAN+rVV10 Fermi level. The range is the span of those atoms' line-ups. That span is between single sites of a thin, relaxed slab, and isn't the mean's error. In 173 test designs the innermost atoms alone moved the mean by at most about 0.25 eV.", "bulk_HSE06_and_r2SCAN_edges_seconds_on_16_CPUs": 11, "crystals": ["Si₂N₂O is indexed in Cmc21, with a = 8.867 Å, b = 5.481 Å, c = 4.845 Å, as DFT relaxed it. It started from the Crystallography Open Database's entry 2000185, which PET-MAD relaxed first."], "structure_relaxed_by_PET_MAD": {"cell_angstrom": [[4.845, 5.212, 0.0], [-14.535, 10.424, 0.0], [0.0, 0.0, 27.472]], "elements": ["N", "N", "N", "N", "N", "Si", "Si", "Si", "Si", "Si", "O", "O", "O", "O", "O", "N", "N", "N", "N", "N", "Si", "Si", "Si", "Si", "Si", "Si", "Si", "Si", "Si", "Si", "N", "N", "N", "N", "N", "O", "O", "O", "O", "O", "Si", "Si", "Si", "Si", "Si", "N", "N", "N", "N", "N", "N", "N", "N", "N", "N", "Si", "Si", "Si", "Si", "Si", "O", "O", "O", "O", "O", "N", "N", "N", "N", "N", "Si", "Si", "Si", "Si", "Si", "Si", "Si", "Si", "Si", "Si", "N", "N", "N", "N", "N", "O", "O", "O", "O", "O", "Si", "Si", "Si", "Si", "Si", "N", "N", "N", "N", "N", "Ti", "Ti", "Ti", "Ti", "Ti", "Ti", "Ti", "Ti", "Ti", "Ti", "Ti", "Ti", "Ti", "Ti", "N", "N", "N", "N", "N", "N", "N", "N", "N", "N", "N", "N", "N", "N", "Ti", "Ti", "Ti", "Ti", "Ti", "Ti", "Ti", "Ti", "Ti", "Ti", "Ti", "Ti", "Ti", "Ti", "N", "N", "N", "N", "N", "N", "N", "N", "N", "N", "N", "N", "N", "N", "Ti", "Ti", "Ti", "Ti", "Ti", "Ti", "Ti", "Ti", "Ti", "Ti", "Ti", "Ti", "Ti", "Ti", "N", "N", "N", "N", "N", "N", "N", "N", "N", "N", "N", "N", "N", "N", "Ti", "Ti", "Ti", "Ti", "Ti", "Ti", "Ti", "Ti", "Ti", "Ti", "Ti", "Ti", "Ti", "Ti", "N", "N", "N", "N", "N", "N", "N", "N", "N", "N", "N", "N", "N", "N"], "positions_angstrom": [[-8.956, 13.919, 5.5], [-4.111, 8.707, 5.5], [-8.956, 8.707, 5.5], [0.734, 3.495, 5.5], [-4.111, 3.495, 5.5], [-12.298, 9.068, 5.913], [-2.609, 9.068, 5.913], [-7.454, 9.068, 5.913], [2.236, 3.856, 5.913], [-2.609, 3.856, 5.913], [-6.872, 10.55, 6.029], [-2.027, 5.338, 6.029], [-6.872, 5.338, 6.029], [-11.716, 10.55, 6.029], [2.818, 5.338, 6.029], [-6.505, 13.117, 6.653], [-1.66, 7.904, 6.653], [-6.505, 7.904, 6.653], [-11.35, 13.117, 6.653], [-1.66, 2.692, 6.653], [-9.655, 8.137, 6.9], [0.035, 8.137, 6.9], [-4.81, 8.137, 6.9], [-9.655, 13.349, 6.9], [0.035, 2.925, 6.9], [-7.26, 11.666, 7.186], [-2.415, 6.454, 7.186], [-7.26, 6.454, 7.186], [-12.105, 11.666, 7.186], [2.43, 6.454, 7.186], [-8.94, 11.852, 7.472], [-4.095, 6.64, 7.472], [-8.94, 6.64, 7.472], [0.75, 1.427, 7.472], [0.75, 6.64, 7.472], [-9.468, 14.43, 8.137], [-4.623, 9.217, 8.137], [-9.468, 9.217, 8.137], [0.222, 4.005, 8.137], [-4.623, 4.005, 8.137], [-4.847, 10.763, 8.589], [-0.002, 5.551, 8.589], [-4.847, 5.551, 8.589], [-9.692, 10.763, 8.589], [-0.002, 0.339, 8.589], [-6.523, 11.143, 8.65], [-1.678, 5.931, 8.65], [-6.523, 5.931, 8.65], [-11.368, 11.143, 8.65], [3.167, 5.931, 8.65], [-8.954, 10.992, 10.131], [-4.113, 5.733, 10.171], [-4.084, 11.011, 10.122], [-13.785, 10.956, 10.123], [0.756, 5.658, 10.116], [-7.278, 11.395, 10.167], [-2.423, 6.07, 10.219], [-7.248, 6.135, 10.21], [-12.115, 11.312, 10.21], [2.407, 6.127, 10.188], [-7.037, 12.926, 10.59], [-2.174, 7.595, 10.736], [-6.975, 7.663, 10.728], [-11.843, 12.834, 10.733], [-2.342, 2.464, 10.624], [-11.393, 10.199, 11.326], [-6.523, 5.006, 11.312], [-6.492, 10.353, 11.28], [3.202, 5.06, 11.292], [-1.674, 4.961, 11.317], [-4.799, 10.531, 11.611], [-0.001, 5.167, 11.578], [-4.858, 5.273, 11.677], [-9.734, 10.484, 11.581], [-9.642, 15.629, 11.597], [-12.088, 8.689, 11.886], [-2.435, 8.754, 11.856], [-7.264, 8.888, 11.766], [2.445, 3.599, 11.825], [-2.386, 3.477, 11.916], [-8.931, 14.152, 12.128], [-4.124, 9.02, 12.085], [-8.948, 9.053, 12.083], [0.782, 3.769, 12.203], [-4.061, 3.861, 12.307], [-9.562, 11.572, 12.78], [-4.783, 6.465, 12.839], [-4.312, 11.633, 12.767], [0.512, 1.067, 12.751], [0.299, 6.382, 12.615], [-9.636, 7.952, 13.201], [-0.002, 7.844, 13.239], [-4.924, 8.07, 13.293], [-9.694, 13.136, 13.3], [0.066, 2.575, 13.246], [-6.479, 13.171, 13.25], [-1.687, 8.221, 13.312], [-6.582, 8.615, 13.289], [-11.362, 13.651, 13.307], [-1.576, 2.804, 13.224], [-0.756, 11.049, 15.765], [-1.696, 8.069, 15.256], [1.986, 10.294, 15.78], [-3.594, 11.694, 15.668], [-4.454, 8.833, 15.71], [-6.519, 12.491, 15.274], [-2.347, 14.542, 15.0], [-8.086, 16.204, 15.662], [-9.053, 13.311, 15.75], [-5.212, 15.583, 15.649], [-10.915, 16.992, 15.628], [-11.693, 13.999, 15.154], [-13.557, 17.772, 15.671], [-9.758, 20.021, 15.698], [0.133, 9.28, 15.683], [-0.973, 6.131, 15.647], [-11.698, 18.872, 15.788], [-2.653, 9.946, 15.62], [1.17, 12.128, 15.696], [-5.456, 10.645, 15.536], [-1.666, 12.87, 15.733], [-7.192, 14.425, 15.651], [-8.2, 11.322, 15.534], [-4.335, 13.529, 14.9], [-9.941, 15.174, 15.616], [-6.175, 17.3, 15.658], [-12.694, 15.863, 15.563], [-9.016, 18.149, 14.98], [1.172, 12.202, 17.775], [0.048, 9.142, 17.78], [-0.915, 6.241, 17.75], [-1.663, 12.962, 17.754], [-2.694, 9.899, 17.767], [-4.412, 13.641, 17.88], [-5.489, 10.67, 17.715], [-6.144, 17.391, 17.729], [-7.168, 14.354, 17.73], [-8.181, 11.378, 17.708], [-8.88, 18.123, 17.875], [-9.984, 15.115, 17.751], [-11.676, 18.826, 17.788], [-12.696, 15.846, 17.726], [-0.778, 11.051, 17.744], [-1.799, 8.067, 17.722], [2.001, 10.299, 17.756], [-3.567, 11.797, 17.676], [-4.589, 8.807, 17.754], [-6.303, 12.528, 17.67], [-2.52, 14.753, 17.751], [-8.052, 16.262, 17.676], [-9.086, 13.255, 17.771], [-5.256, 15.482, 17.657], [-10.799, 16.991, 17.706], [-11.86, 13.998, 17.715], [-13.585, 17.73, 17.735], [-9.752, 19.958, 17.692], [-0.775, 11.036, 19.859], [-1.813, 8.057, 19.859], [1.993, 10.291, 19.859], [-3.544, 11.78, 19.859], [-4.582, 8.802, 19.859], [-6.312, 12.525, 19.859], [-2.505, 14.759, 19.859], [-8.042, 16.248, 19.859], [-9.081, 13.27, 19.859], [-5.274, 15.503, 19.859], [-10.811, 16.992, 19.859], [-11.849, 14.014, 19.859], [-13.58, 17.737, 19.859], [-9.773, 19.971, 19.859], [0.09, 9.174, 19.86], [-0.948, 6.196, 19.86], [-11.676, 18.854, 19.86], [-2.678, 9.919, 19.86], [1.128, 12.153, 19.86], [-5.447, 10.664, 19.86], [-1.64, 12.897, 19.86], [-7.177, 14.386, 19.86], [-8.216, 11.408, 19.86], [-4.409, 13.642, 19.86], [-9.946, 15.131, 19.86], [-6.139, 17.365, 19.86], [-12.714, 15.876, 19.86], [-8.908, 18.109, 19.86], [1.128, 12.153, 21.972], [0.09, 9.174, 21.972], [-0.948, 6.196, 21.972], [-1.64, 12.897, 21.972], [-2.678, 9.919, 21.972], [-4.409, 13.642, 21.972], [-5.447, 10.664, 21.972], [-6.139, 17.365, 21.972], [-7.177, 14.386, 21.972], [-8.216, 11.408, 21.972], [-8.908, 18.109, 21.972], [-9.946, 15.131, 21.972], [-11.676, 18.854, 21.972], [-12.714, 15.876, 21.972], [-0.775, 11.036, 21.972], [-1.813, 8.057, 21.972], [1.993, 10.291, 21.972], [-3.544, 11.78, 21.972], [-4.582, 8.802, 21.972], [-6.312, 12.525, 21.972], [-2.505, 14.759, 21.972], [-8.042, 16.248, 21.972], [-9.081, 13.27, 21.972], [-5.274, 15.503, 21.972], [-10.811, 16.992, 21.972], [-11.849, 14.014, 21.972], [-13.58, 17.737, 21.972], [-9.773, 19.971, 21.972]]}, "structure_relaxed_by_DFT": {"cell_angstrom": [[4.845, 5.212, 0.0], [-14.535, 10.424, 0.0], [0.0, 0.0, 27.472]], "elements": ["N", "N", "N", "N", "N", "Si", "Si", "Si", "Si", "Si", "O", "O", "O", "O", "O", "N", "N", "N", "N", "N", "Si", "Si", "Si", "Si", "Si", "Si", "Si", "Si", "Si", "Si", "N", "N", "N", "N", "N", "O", "O", "O", "O", "O", "Si", "Si", "Si", "Si", "Si", "N", "N", "N", "N", "N", "N", "N", "N", "N", "N", "Si", "Si", "Si", "Si", "Si", "O", "O", "O", "O", "O", "N", "N", "N", "N", "N", "Si", "Si", "Si", "Si", "Si", "Si", "Si", "Si", "Si", "Si", "N", "N", "N", "N", "N", "O", "O", "O", "O", "O", "Si", "Si", "Si", "Si", "Si", "N", "N", "N", "N", "N", "Ti", "Ti", "Ti", "Ti", "Ti", "Ti", "Ti", "Ti", "Ti", "Ti", "Ti", "Ti", "Ti", "Ti", "N", "N", "N", "N", "N", "N", "N", "N", "N", "N", "N", "N", "N", "N", "Ti", "Ti", "Ti", "Ti", "Ti", "Ti", "Ti", "Ti", "Ti", "Ti", "Ti", "Ti", "Ti", "Ti", "N", "N", "N", "N", "N", "N", "N", "N", "N", "N", "N", "N", "N", "N", "Ti", "Ti", "Ti", "Ti", "Ti", "Ti", "Ti", "Ti", "Ti", "Ti", "Ti", "Ti", "Ti", "Ti", "N", "N", "N", "N", "N", "N", "N", "N", "N", "N", "N", "N", "N", "N", "Ti", "Ti", "Ti", "Ti", "Ti", "Ti", "Ti", "Ti", "Ti", "Ti", "Ti", "Ti", "Ti", "Ti", "N", "N", "N", "N", "N", "N", "N", "N", "N", "N", "N", "N", "N", "N"], "positions_angstrom": [[-8.956, 13.919, 5.5], [-4.111, 8.707, 5.5], [-8.956, 8.707, 5.5], [0.734, 3.495, 5.5], [-4.111, 3.495, 5.5], [-12.298, 9.068, 5.913], [-2.609, 9.068, 5.913], [-7.454, 9.068, 5.913], [2.236, 3.856, 5.913], [-2.609, 3.856, 5.913], [-6.872, 10.55, 6.029], [-2.027, 5.338, 6.029], [-6.872, 5.338, 6.029], [-11.716, 10.55, 6.029], [2.818, 5.338, 6.029], [-6.505, 13.117, 6.653], [-1.66, 7.904, 6.653], [-6.505, 7.904, 6.653], [-11.35, 13.117, 6.653], [-1.66, 2.692, 6.653], [-9.655, 8.137, 6.9], [0.035, 8.137, 6.9], [-4.81, 8.137, 6.9], [-9.655, 13.349, 6.9], [0.035, 2.925, 6.9], [-7.26, 11.666, 7.186], [-2.415, 6.454, 7.186], [-7.26, 6.454, 7.186], [-12.105, 11.666, 7.186], [2.43, 6.454, 7.186], [-8.94, 11.852, 7.472], [-4.095, 6.64, 7.472], [-8.94, 6.64, 7.472], [0.75, 1.427, 7.472], [0.75, 6.64, 7.472], [-9.468, 14.43, 8.137], [-4.623, 9.217, 8.137], [-9.468, 9.217, 8.137], [0.222, 4.005, 8.137], [-4.623, 4.005, 8.137], [-4.847, 10.763, 8.589], [-0.002, 5.551, 8.589], [-4.847, 5.551, 8.589], [-9.692, 10.763, 8.589], [-0.002, 0.339, 8.589], [-6.523, 11.143, 8.65], [-1.678, 5.931, 8.65], [-6.523, 5.931, 8.65], [-11.368, 11.143, 8.65], [3.167, 5.931, 8.65], [-8.956, 10.997, 10.128], [-4.115, 5.736, 10.166], [-4.091, 11.028, 10.128], [-13.789, 10.973, 10.122], [0.756, 5.668, 10.113], [-7.278, 11.4, 10.168], [-2.425, 6.078, 10.219], [-7.251, 6.147, 10.211], [-12.116, 11.326, 10.208], [2.409, 6.137, 10.188], [-7.024, 12.938, 10.558], [-2.175, 7.61, 10.699], [-6.949, 7.668, 10.729], [-11.824, 12.851, 10.703], [-2.325, 2.479, 10.601], [-11.4, 10.21, 11.318], [-6.531, 5.004, 11.299], [-6.499, 10.359, 11.283], [3.201, 5.069, 11.292], [-1.675, 4.977, 11.328], [-4.805, 10.532, 11.62], [0.006, 5.168, 11.575], [-4.864, 5.261, 11.666], [-9.734, 10.467, 11.571], [-9.639, 15.621, 11.592], [-12.088, 8.691, 11.86], [-2.454, 8.754, 11.83], [-7.267, 8.888, 11.772], [2.445, 3.6, 11.808], [-2.379, 3.477, 11.904], [-8.937, 14.13, 12.081], [-4.138, 9.012, 12.064], [-8.957, 9.027, 12.047], [0.78, 3.756, 12.17], [-4.056, 3.852, 12.278], [-9.549, 11.527, 12.794], [-4.798, 6.435, 12.838], [-4.315, 11.621, 12.801], [0.521, 1.044, 12.767], [0.339, 6.36, 12.627], [-9.65, 7.955, 13.193], [-0.033, 7.839, 13.186], [-4.951, 8.044, 13.27], [-9.714, 13.107, 13.25], [0.078, 2.567, 13.229], [-6.486, 13.191, 13.221], [-1.705, 8.207, 13.269], [-6.594, 8.615, 13.292], [-11.364, 13.624, 13.278], [-1.564, 2.792, 13.204], [-0.81, 11.001, 15.667], [-1.696, 8.058, 15.214], [1.97, 10.282, 15.685], [-3.643, 11.674, 15.568], [-4.421, 8.806, 15.611], [-6.539, 12.493, 15.29], [-2.311, 14.569, 15.02], [-8.112, 16.18, 15.567], [-9.052, 13.321, 15.641], [-5.173, 15.587, 15.547], [-10.966, 16.961, 15.552], [-11.694, 13.993, 15.121], [-13.596, 17.773, 15.566], [-9.703, 20.051, 15.606], [0.124, 9.255, 15.603], [-0.974, 6.129, 15.555], [-11.733, 18.859, 15.716], [-2.668, 9.926, 15.52], [1.174, 12.118, 15.61], [-5.457, 10.609, 15.479], [-1.656, 12.836, 15.675], [-7.226, 14.424, 15.576], [-8.216, 11.321, 15.463], [-4.354, 13.551, 14.886], [-9.951, 15.167, 15.536], [-6.178, 17.284, 15.588], [-12.716, 15.837, 15.483], [-9.005, 18.181, 14.949], [1.189, 12.194, 17.672], [0.018, 9.122, 17.679], [-0.92, 6.214, 17.66], [-1.653, 12.942, 17.654], [-2.7, 9.897, 17.67], [-4.415, 13.632, 17.753], [-5.521, 10.638, 17.63], [-6.145, 17.363, 17.629], [-7.16, 14.371, 17.638], [-8.207, 11.364, 17.616], [-8.874, 18.122, 17.746], [-10.033, 15.093, 17.668], [-11.68, 18.818, 17.683], [-12.73, 15.83, 17.639], [-0.788, 11.032, 17.636], [-1.813, 8.053, 17.612], [1.979, 10.281, 17.647], [-3.588, 11.774, 17.566], [-4.602, 8.789, 17.65], [-6.317, 12.519, 17.553], [-2.534, 14.732, 17.605], [-8.073, 16.247, 17.569], [-9.095, 13.247, 17.664], [-5.271, 15.473, 17.56], [-10.814, 16.982, 17.596], [-11.87, 13.986, 17.596], [-13.593, 17.72, 17.619], [-9.776, 19.948, 17.595], [-0.792, 11.021, 19.748], [-1.83, 8.043, 19.748], [1.976, 10.276, 19.748], [-3.561, 11.766, 19.748], [-4.599, 8.787, 19.748], [-6.329, 12.51, 19.748], [-2.522, 14.744, 19.748], [-8.06, 16.233, 19.748], [-9.098, 13.255, 19.748], [-5.291, 15.488, 19.748], [-10.828, 16.978, 19.748], [-11.866, 13.999, 19.748], [-13.597, 17.722, 19.748], [-9.79, 19.956, 19.748], [0.073, 9.16, 19.749], [-0.965, 6.181, 19.749], [-11.693, 18.839, 19.749], [-2.696, 9.904, 19.749], [1.111, 12.138, 19.749], [-5.464, 10.649, 19.749], [-1.657, 12.882, 19.749], [-7.194, 14.372, 19.749], [-8.233, 11.393, 19.749], [-4.426, 13.627, 19.749], [-9.963, 15.116, 19.749], [-6.156, 17.35, 19.749], [-12.732, 15.861, 19.749], [-8.925, 18.095, 19.749], [1.111, 12.138, 21.861], [0.073, 9.16, 21.861], [-0.965, 6.181, 21.861], [-1.657, 12.882, 21.861], [-2.696, 9.904, 21.861], [-4.426, 13.627, 21.861], [-5.464, 10.649, 21.861], [-6.156, 17.35, 21.861], [-7.194, 14.372, 21.861], [-8.233, 11.393, 21.861], [-8.925, 18.095, 21.861], [-9.963, 15.116, 21.861], [-11.693, 18.839, 21.861], [-12.732, 15.861, 21.861], [-0.792, 11.021, 21.861], [-1.83, 8.043, 21.861], [1.976, 10.276, 21.861], [-3.561, 11.766, 21.861], [-4.599, 8.787, 21.861], [-6.329, 12.51, 21.861], [-2.522, 14.744, 21.861], [-8.06, 16.233, 21.861], [-9.098, 13.255, 21.861], [-5.291, 15.488, 21.861], [-10.828, 16.978, 21.861], [-11.866, 13.999, 21.861], [-13.597, 17.722, 21.861], [-9.79, 19.956, 21.861]]}, "notes_on_the_results": {"warnings": ["The first layer has been pulled out of shape. For 2 of its 14 N, the nearest atom of the film's other layers is 2.80 to 2.87 Å away, against 2.11 Å as it was laid. Parting the film just behind that layer wasn't calculated."]}, "run_times": ["search of a film's placings with PET-MAD (212 atoms): 217 s on 16 vCPUs (AMD EPYC).", "r²SCAN+rVV10 relaxation of a slab, 5 runs (100 to 212 atoms): 87 to 1,532 s each on 16 vCPUs (AMD EPYC, Intel Xeon).", "r²SCAN+rVV10 levels of a slab (212 atoms): 152 s on 16 vCPUs (AMD EPYC)."]}